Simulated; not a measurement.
{"material": "amorphous Ge₂₈As₂₃Te₃₀Se₁₉", "family": "infrared chalcogenide glasses", "design": {"base": "As", "second": "Se", "second_percent": 19, "third": "Ge", "third_percent": 28, "fourth": "Te", "fourth_percent": 30}, "nominal_atomic_percent": {"As": 23.0, "Ge": 28.0, "Se": 19.0, "Te": 30.0}, "method": "One cell of this glass, which learned potentials quenched from the melt and DFT then relaxed. One cell's values scatter about the glass's. The melts were cooled under a load, which was chosen to bring six trial glasses near their measured densities. So fast a quench leaves more disorder than a real glass has, and the composition may really crystallise or unmix. VASP then calculated the cells in r²SCAN+rVV10 at one k-point, without spin. A cell counts as relaxed if no force is over 0.15 eV/Å. A learned potential proposes how the ions follow a strain or a field, and directions in which it slides are pinned. That can leave one cell's modulus a fifth too high. The moduli are Voigt's averages, an upper bound. Neighbours are counted within 0.4 Å of the sum of their covalent radii but not across four-membered rings, and their means are over the atoms. The mean bond length averages each kind of bond's median. The formation energy is from the elements' crystals and molecules, whose runs had their own cutoff and k-meshes, with no correction. The electrons' responses are plain r²SCAN's. The spectrum is of independent electrons on a finer mesh, with the empty bands raised by HSE06's shift. Tauc's line is fitted where α is 100,000 to 400,000 per cm. The index is at 1550 nm, from that spectrum alone. The index leaves out the defects' absorption, below the Tauc gap or under 0.25 eV in r²SCAN. A nearly gapless cell's index can be a fifth from the others'.", "check_against_measurements": {"summary": "Against measurements on chalcogenide films and glasses, this method's mean error, and its root-mean-square error in a change, were: density 3% low and 4% (32 cases, and 1 with no value); Young's modulus 14% low and 20% (32 cases); index 7% high and 11% (18 cases); dielectric constant κ 4% high and 24% (8 cases, and 2 with no value); Tauc gap 22% low and 29% (27 cases). Over amorphous materials of all sorts, they were 1% high and 2% for 50 bond lengths, and 1% high and 13% for 53 coordination numbers. Between like materials the Tauc gap did no better than predicting no change. There were too few cases to judge dielectric constant κ. No formation energy or thermal conductivity was compared.", "properties": {"density": {"bar": "met", "least_change_taken_as_resolved": "10%"}, "Young's modulus": {"bar": "missed, with an error in a change of 20%, against a bar of 13% and 44% for predicting no change", "least_change_taken_as_resolved": "22%"}, "refractive index": {"bar": "missed, with an error in a change of 11%, against a bar of 3.5% and 22% for predicting no change", "least_change_taken_as_resolved": "13%"}, "mean bond length": {"bar": "missed, with an error in a change of 2.7% among films, against a bar of 2% and 22% for predicting no change", "least_change_taken_as_resolved": "4%"}, "mean coordination number": {"bar": "missed, with an error in a change of 13% (15% among films), against a bar of 10% and 69% for predicting no change", "least_change_taken_as_resolved": "17%"}}, "failed": {"Tauc gap, between like materials": "an error in a change of 29%, against a bar of 9% and 24% for predicting no change"}}, "atoms_in_the_cell": {"As": 24, "Ge": 29, "Se": 20, "Te": 31}, "density_g_per_cm3": 4.954, "youngs_modulus_gpa": 25.235, "mean_coordination": 2.788, "mean_bond_length_angstrom": 2.539, "formation_energy_ev_per_atom": -0.005, "static_dielectric_constant": 18.369, "refractive_index": 3.731, "tauc_gap_ev": 0.718, "bulk_modulus_gpa": 18.413, "shear_modulus_gpa": 9.923, "electronic_dielectric_constant": 11.962, "hse06_gap_between_levels_at_gamma_ev": 1.086, "failures": [], "structure_from_the_learned_potential": {"cubic_cell_side_angstrom": 14.697, "positions_angstrom": {"As": [[7.458, 9.678, 11.228], [11.54, 4.024, 4.226], [13.019, 9.008, 11.034], [11.857, 13.98, 9.118], [13.674, 13.965, 2.403], [2.519, 8.72, 8.774], [4.838, 7.856, 8.808], [10.268, 12.515, 2.344], [9.868, 10.559, 8.992], [0.15, 6.138, 2.638], [5.177, 7.083, 11.144], [14.236, 3.884, 8.99], [5.302, 9.229, 12.4], [12.39, 13.535, 14.027], [12.482, 12.028, 1.297], [7.738, 2.194, 11.872], [0.131, 6.194, 9.446], [10.145, 1.53, 12.435], [0.622, 2.412, 10.655], [10.205, 14.655, 14.421], [4.784, 2.556, 11.05], [7.67, 7.264, 10.701], [0.534, 0.372, 9.185], [10.63, 12.489, 7.553]], "Ge": [[4.182, 2.276, 2.047], [12.038, 3.228, 9.796], [6.325, 9.835, 9.023], [5.703, 12.984, 2.152], [14.085, 10.563, 8.061], [11.549, 11.845, 12.418], [12.776, 4.82, 2.202], [8.744, 2.142, 7.993], [2.899, 11.141, 8.949], [12.166, 3.881, 13.442], [4.289, 8.97, 3.626], [10.001, 14.402, 10.715], [6.357, 5.516, 8.022], [1.65, 5.612, 11.442], [7.328, 9.607, 1.377], [0.301, 3.235, 6.725], [9.136, 3.428, 0.858], [2.651, 14.088, 3.635], [7.393, 4.142, 4.486], [8.598, 6.689, 13.004], [14.485, 6.44, 5.065], [1.469, 10.551, 2.278], [1.101, 8.485, 14.549], [2.473, 8.838, 6.221], [5.962, 0.638, 1.451], [3.762, 1.818, 13.167], [2.284, 14.154, 10.724], [10.941, 1.642, 1.48], [13.204, 6.565, 11.25]], "Se": [[3.604, 3.541, 0.076], [12.591, 11.726, 6.424], [7.763, 5.866, 6.09], [11.13, 2.322, 7.816], [3.699, 7.144, 5.024], [9.321, 12.434, 11.836], [5.126, 11.823, 8.409], [0.121, 8.755, 5.635], [7.978, 1.522, 2.246], [3.404, 10.69, 5.01], [3.339, 12.766, 1.764], [11.465, 9.488, 12.811], [2.336, 11.808, 11.16], [13.067, 1.801, 11.461], [3.354, 9.045, 1.43], [2.039, 1.546, 2.826], [6.678, 8.977, 3.565], [1.38, 12.188, 7.482], [1.546, 5.137, 6.098], [6.733, 11.715, 0.428]], "Te": [[11.426, 14.546, 3.678], [13.298, 12.291, 10.463], [0.752, 11.103, 14.369], [8.178, 9.68, 7.203], [10.923, 5.321, 10.859], [1.915, 1.244, 7.154], [4.753, 14.67, 5.164], [5.846, 0.233, 13.61], [8.053, 3.929, 9.736], [13.947, 8.475, 1.936], [13.544, 2.331, 4.816], [11.208, 5.952, 0.415], [11.62, 8.639, 8.759], [6.352, 7.77, 14.374], [3.268, 4.143, 9.57], [0.371, 13.022, 4.429], [4.667, 0.183, 9.964], [8.117, 1.792, 5.47], [4.837, 4.114, 3.774], [12.031, 6.042, 5.825], [6.417, 12.562, 4.592], [13.47, 2.574, 0.94], [10.628, 10.438, 3.939], [2.032, 8.197, 11.783], [4.69, 3.646, 7.191], [8.855, 5.319, 2.657], [1.618, 0.352, 13.098], [7.295, 4.255, 13.514], [8.002, 14.569, 9.062], [14.348, 5.627, 13.414], [9.913, 9.303, 1.498]]}}, "structure_relaxed_by_dft": {"cubic_cell_side_angstrom": 14.681, "positions_angstrom": {"As": [[7.291, 9.687, 11.306], [11.566, 4.013, 4.206], [12.95, 8.985, 11.003], [11.867, 13.918, 9.057], [13.715, 13.833, 2.316], [2.403, 8.686, 8.861], [4.733, 7.823, 8.85], [10.119, 12.722, 2.243], [9.817, 10.551, 9.068], [0.172, 6.199, 2.583], [5.152, 6.949, 11.131], [14.266, 3.928, 8.929], [5.12, 9.09, 12.431], [12.439, 13.539, 13.971], [12.359, 12.0, 1.243], [7.797, 2.21, 11.913], [0.272, 6.214, 9.453], [10.247, 1.624, 12.407], [0.702, 2.491, 10.574], [10.252, 0.008, 14.35], [4.879, 2.513, 11.078], [7.604, 7.299, 10.739], [0.543, 0.428, 9.156], [10.61, 12.403, 7.528]], "Ge": [[4.227, 2.27, 2.073], [12.08, 3.238, 9.792], [6.197, 9.817, 9.072], [5.767, 12.964, 2.156], [14.07, 10.441, 8.11], [11.557, 11.808, 12.407], [12.799, 4.838, 2.165], [8.707, 2.206, 8.032], [2.802, 11.107, 9.001], [12.254, 3.835, 13.406], [4.259, 8.968, 3.565], [10.052, 14.433, 10.699], [6.268, 5.537, 7.96], [1.816, 5.749, 11.502], [7.312, 9.583, 1.336], [0.416, 3.252, 6.667], [9.137, 3.428, 0.805], [2.684, 13.965, 3.617], [7.434, 4.15, 4.436], [8.519, 6.705, 13.045], [14.538, 6.488, 5.026], [1.371, 10.393, 2.417], [0.918, 8.649, 14.514], [2.54, 8.905, 6.266], [6.009, 0.645, 1.49], [3.779, 1.786, 13.173], [2.259, 14.141, 10.736], [11.011, 1.708, 1.432], [13.276, 6.526, 11.233]], "Se": [[3.592, 3.511, 0.099], [12.53, 11.531, 6.448], [7.7, 5.899, 6.043], [11.106, 2.338, 7.841], [3.851, 7.225, 5.115], [9.339, 12.472, 11.851], [4.996, 11.754, 8.333], [0.174, 8.804, 5.578], [8.053, 1.504, 2.245], [3.323, 10.721, 4.878], [3.418, 12.657, 1.75], [11.434, 9.424, 12.815], [2.349, 11.802, 11.233], [13.121, 1.791, 11.444], [3.15, 8.724, 1.462], [2.107, 1.491, 2.903], [6.666, 8.997, 3.526], [1.266, 12.173, 7.569], [1.638, 5.174, 6.026], [6.723, 11.671, 0.365]], "Te": [[11.453, 14.547, 3.586], [13.285, 12.191, 10.407], [0.632, 11.294, 14.541], [8.103, 9.686, 7.287], [10.962, 5.314, 10.898], [1.963, 1.184, 7.094], [4.804, 14.596, 5.107], [5.814, 0.167, 13.626], [8.006, 3.959, 9.828], [13.796, 8.504, 1.946], [13.56, 2.296, 4.867], [11.223, 5.918, 0.333], [11.471, 8.571, 8.768], [6.269, 7.693, 14.414], [3.342, 3.999, 9.539], [0.353, 12.921, 4.387], [4.7, 0.126, 10.063], [8.122, 1.821, 5.508], [4.927, 4.275, 3.587], [12.094, 6.011, 5.793], [6.507, 12.504, 4.588], [13.565, 2.578, 0.94], [10.312, 10.586, 3.798], [1.784, 8.437, 11.731], [4.697, 3.57, 7.125], [8.974, 5.308, 2.67], [1.591, 0.376, 13.097], [7.154, 4.293, 13.424], [8.031, 14.585, 9.031], [14.43, 5.596, 13.406], [9.907, 9.253, 1.443]]}}, "run_times": ["melt and quench on a learned NEP in LAMMPS, and an anneal on PET-MAD-S 1.6, 6 runs (96 to 104 atoms): 970 to 1,148 s each on 4 vCPUs (AMD EPYC).", "r²SCAN+rVV10 relaxation in VASP, 6 runs (96 to 104 atoms): 330 to 967 s each on 16 vCPUs (AMD EPYC, Intel Xeon).", "r²SCAN response to a field in VASP, 4 runs (96 to 104 atoms): 1,526 to 2,814 s each on 16 vCPUs (AMD EPYC, Intel Xeon).", "r²SCAN+rVV10 force constants in VASP, 4 runs (96 to 104 atoms): 473 to 683 s each on 16 vCPUs (AMD EPYC, Intel Xeon).", "r²SCAN+rVV10 elastic constants in VASP, 6 runs (96 to 104 atoms): 668 to 1,226 s each on 16 vCPUs (AMD EPYC, Intel Xeon).", "HSE06 levels in VASP, 4 runs (96 to 104 atoms): 202 to 267 s each on 16 vCPUs (AMD EPYC, Intel Xeon).", "r²SCAN optical spectrum in VASP, 4 runs (96 to 104 atoms): 410 to 936 s each on 16 vCPUs (AMD EPYC, Intel Xeon)."]}